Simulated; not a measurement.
{"formula": "SrGeO3", "space_group": "C2/c", "property": "large polarons", "method": {"name": "r²SCAN, by Fröhlich's model and Feynman's solution of it, from the band masses, the Born charges and the vibrations at Γ", "program": "dft", "known_error": "In our tests on six simple semiconductors and halides, the electrons' coupling lay within 20% of the value that follows from measurements in five (listed by Devreese, arXiv:cond-mat/0004497) and was half of it in CuCl (whose measured phonon we took from memory), and holes, edges of d or f bands and compounds of Pb, Bi or Po weren't tested."}, "notes": ["Masses are in electron masses, at the polar phonons' energy from each band edge, and α is the Fröhlich coupling. The model leaves out short-range forces, which can trap a carrier whatever its α.", "Here k is in the reciprocal vectors of the cell that is given.", "The remaining notes are on the crystal's structure and ground state.", "A crystal with this formula and space group has been made, but this one began from another, predicted structure, and needn't have the same arrangement of atoms.", "The gap in r²SCAN is typically 20 to 30% too narrow, by our tests."], "caution": "Some of these results are doubtful; see the notes after them.", "structure": {"cell": {"a": 10.736, "b": 10.325, "c": 5.53, "beta": 100.53}, "sites": [["Sr", "4e", 0, 0.1006, 0.25], ["Sr", "4e", 0, 0.6793, 0.25], ["Ge", "8f", 0.2153, 0.4084, 0.2611], ["O", "8f", 0.122, 0.1009, 0.6764], ["O", "8f", 0.1314, 0.2732, 0.1574], ["O", "8f", 0.1552, 0.4699, 0.5265]], "relaxed_in": "r²SCAN", "starting_structure": "a calculated one from the Alexandria database"}, "values": {"electron_frohlich_coupling": 2.5, "electron_polaron_binding_meV": 130, "electron_polaron_mass_m_e": 0.7, "hole_frohlich_coupling": 6.89, "hole_polaron_binding_meV": null, "hole_polaron_mass_m_e": null, "mean_longitudinal_polar_phonon_meV": 50}, "ground_state": {"method": "r²SCAN", "program": "dft", "energy_above_hull_meV_per_atom": 49, "magnetic_order": "none"}, "notes_on_the_results": {"notes": ["ε∞ is 3.08 and ε₀ is 9.73, and 1/ε∞ − 1/ε₀, as a mean over directions, is 0.222. The longitudinal polar modes that screen most lie between 18 and 109 meV. One mean stands for them only roughly.", "Electrons, at Γ: the conductivity mass is 0.42, and α uses ⟨√m⟩² = 0.42. Summed over the polar modes, α is 2.50, and with a mean phonon of 50 meV the length √(ħ/2mω) is 13.4 Å. The polaron is bound by 130 meV, and its mass is 0.70.", "Holes, at the zone-boundary point k = (1, 0, 0): the conductivity mass is 2.9, and α uses ⟨√m⟩² = 3.4. Summed over the polar modes, α is 6.89, and with a mean phonon of 51 meV the length √(ħ/2mω) is 4.7 Å. The polaron is bound by 407 meV, and its mass is 120. With the band's anisotropy, the coupling is taken to add to the polaron's mass as α = 8.38 would in a round band. By direction and band, the masses run from about 1.6 to 9.9 or more, so one mass stands for them only roughly. The polaron's binding and mass count as no value, since so strongly coupled a carrier may well trap itself and hop, which a large polaron's model doesn't describe. Another valley at Γ, 0.08 eV further from the gap, is left out.", "The remaining notes are on the crystal's structure and ground state.", "The crystal lies 49 meV per atom above another structure of this formula, a measured one (COD 1530475) in space group P-1."]}, "run_times": {"this_property": ["r²SCAN DFPT Γ-point phonons, permittivity and Born charges with their ground state (20 atoms, 30 k-points, further k-points of its own for the field's response): 69 s on 16 vCPUs (Intel Xeon).", "r²SCAN single point with band energies, 2 runs (20 atoms, 30 k-points, bands at 105 k-points): 20 to 23 s each on 16 vCPUs (Intel Xeon).", "r²SCAN single point with band energies, 2 runs (20 atoms, 30 k-points, bands at 5 k-points): 19 to 21 s each on 4 vCPUs (Intel Xeon).", "Together these used 33 vCPU-minutes."]}}